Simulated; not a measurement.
{"formula": "WPt6In", "space_group": "P4/mmm", "property": "Bader charges", "method": {"name": "r²SCAN, with Bader's analysis of the density", "program": "our DFT code", "known_error": "In our tests on over 100 crystals, our DFT code's and VASP's mean charges of an element differed by 0.01 e in the median, and by about 0.3 e at most, in perchlorates, where our DFT code's match a calculation with all the electrons."}, "notes": ["Sites are numbered by element in the order of the structure's list, and are given only where an element's atoms differ by 0.05 e or more.", "A Bader charge is not an oxidation state: in a salt it's usually smaller, and in an alloy it also counts how the atoms share the space.", "Our own script averages the atoms' charges, and gives any maximum of the density on a bond between two like atoms of a non-metal or metalloid to those atoms.", "Electrons between the atoms, as in an electride, count as an atom's unless the density has a maximum there.", "The values leave out spin–orbit coupling.", "The remaining notes are on the crystal's structure and ground state.", "The magnetic orders were compared without spin–orbit coupling, which is strong on W, and can change which is lowest."], "caution": "The crystal's structure or ground state is in some doubt; see the notes after the results.", "structure": {"cell": {"a": 3.969, "c": 8.008}, "sites": [["W", "1a", 0, 0, 0], ["Pt", "1c", 0.5, 0.5, 0], ["Pt", "1d", 0.5, 0.5, 0.5], ["Pt", "4i", 0, 0.5, 0.2365], ["In", "1b", 0, 0, 0.5]], "relaxed_in": "r²SCAN", "starting_structure": "a calculated one from the Alexandria database"}, "values": {"mean_charges_e": {"W": 1.43, "Pt": -0.42, "In": 1.07}, "charges_of_unlike_sites_e": {"Pt1": -0.36, "Pt2": -0.47, "Pt3": -0.42}, "mean_basin_volumes_Å3": {"W": 12.5, "Pt": 16.7, "In": 13.3}}, "ground_state": {"method": "r²SCAN", "program": "our DFT code", "energy_above_hull_meV_per_atom": 31, "magnetic_order": "ferromagnetic", "kind_of_order_is_decided_in_this_method": false}, "notes_on_the_results": {"notes": ["The remaining notes are on the crystal's structure and ground state.", "The magnetic order is undecided, since the lowest states are too close to rank with confidence. DFT often gives a metal weak moments that the real one lacks, so this one's may not be real.", "Spin–orbit coupling takes the ground state's largest spin moment from 0.54 to 0.32 μB."]}, "run_times": {"this_property": ["Our DFT code, r²SCAN single point with Bader charges (8 atoms, 784 k-points, spin-polarised): 75 s on 4 vCPUs (AMD EPYC)."]}}